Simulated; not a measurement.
{"formula": "MgFeAl9", "space_group": "P6_3/mmc", "property": "Bader charges", "method": {"name": "r²SCAN, with Bader's analysis of the density", "program": "our DFT code", "known_error": "In our tests on over 100 crystals, our DFT code's and VASP's mean charges of an element differed by 0.01 e in the median, and by about 0.3 e at most, in perchlorates, where our DFT code's match a calculation with all the electrons."}, "notes": ["Sites are numbered by element in the order of the structure's list, and are given only where an element's atoms differ by 0.05 e or more.", "A Bader charge is not an oxidation state: in a salt it's usually smaller, and in an alloy it also counts how the atoms share the space.", "Our own script averages the atoms' charges, and gives any maximum of the density on a bond between two like atoms of a non-metal or metalloid to those atoms.", "Electrons between the atoms, as in an electride, count as an atom's unless the density has a maximum there.", "The remaining notes are on the crystal's structure and ground state.", "r²SCAN puts the magnetic metals Cr, Fe and Co too low in energy beside many of their compounds, so one that has been made can seem unstable, most of all where that element is among its competing phases.", "r²SCAN can give a metal moments that are too large, or that the real one lacks, and can choose the wrong order."], "values": {"mean_charges_e": {"Mg": 1.36, "Fe": -5.19, "Al": 0.43}, "charges_of_unlike_sites_e": {"Al1": 0.64, "Al2": 0.32}, "mean_basin_volumes_Å3": {"Mg": 10.2, "Fe": 33.2, "Al": 16.2}}, "structure": {"cell": {"a": 7.409, "c": 7.943}, "sites": [["Mg", "2b", 0, 0, 0.25], ["Fe", "2c", "1/3", "2/3", 0.25], ["Al", "6h", 0.5267, 0.0534, 0.25], ["Al", "12k", 0.2061, 0.4122, 0.0293]], "relaxed_in": "r²SCAN", "starting_structure": "a guess, made by putting other elements into a known structure and scaling its cell"}, "ground_state": {"method": "r²SCAN", "program": "our DFT code", "energy_above_hull_meV_per_atom": 90, "magnetic_order": "antiferromagnetic"}, "run_times": {"this_property": ["Our DFT code, r²SCAN single point with Bader charges (22 atoms, 7×7×7 k-mesh, spin-polarised): 68 s on 16 vCPUs (AMD EPYC)."]}}